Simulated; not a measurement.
{"formula": "GaAlSb2", "space_group": "P-4m2", "property": "a dopant's or impurity's charge states, levels and formation energy", "of": {"defect": "interstitial F"}, "series": ["Guests between the atoms in GaAlSb2 (P-4m2)", "F between the atoms in different crystals"], "results": {"r²SCAN+rVV10": {"method": {"name": "r²SCAN+rVV10 supercell at one k-point, searched from several starting structures in PBEsol, corrected for its size, and set against HSE06's band edges, with the energies of the states that are stable or nearly so from a larger supercell of 96 atoms at four k-points", "program": "VASP 6.6.1 for the supercells and the alignment of the band edges, and our DFT code for the host's permittivities, gap in HSE06 and competing phases, with our own scripts for the search, the relaxations and the size correction", "known_error": "As it's run here, against 10 measured levels of interstitials (all in Si or Ge), this method was 0.08 eV off on average, or 7% of the gap (18% at worst), where guessing mid-gap is 27% off. Any that it didn't find in the gap (2) count as at its edge. That passed our mark. The tests of the method as it's run here weren't blind: the calculation, and our rules for which values count, were refined after results on those cases had been seen, though nothing was fitted to them. Formation energies were checked only for 8 interstitial 3d metals in Si, and were 0.43 eV (16%) from measured ones on average, and mostly too low.", "formation_energies": "They are VASP's, all raised by 0.06 eV, which is our DFT code's difference from it on single points at a charge of −1, each with its own elements. That is because VASP's PAW files here are lighter."}, "values": {"host_band_gap_in_HSE06_eV": 1.09, "stable_charges": [1, -1], "further_charges_may_be_stable": true, "transition_levels": [{"charges": "+1/-1", "above_valence_band_eV": 0.07, "below_conduction_band_eV": 1.02}], "formation_energy_with_fermi_level_at_valence_band_top_eV": {"+1": 2.14, "-1": 2.29}, "formation_energy_with_fermi_level_in_mid_gap_eV": 1.74, "growth_for_these_energies": {"favours_the_defect": "most", "chemical_potentials_from_elements_at_0_K_eV": {"F": -5.06}, "in_equilibrium_with": ["elemental Sb", "solid AlSb from the Materials Project", "solid AlF₃ from the Materials Project"]}}, "bader_charges": {"method": "Bader's partition of r²SCAN+rVV10's density in our DFT code, on VASP's structures and spins, in units of e. They are usually much smaller than formal charges.", "by_the_cell's_charge": {"+1": {"guest": -0.91, "nearest_neighbours": [{"element": "Al", "count": 1, "mean_charge": 2.06, "in_the_perfect_crystal": 1.85}, {"element": "Sb", "count": 1, "mean_charge": -0.12, "in_the_perfect_crystal": -1.12}]}, "−1": {"guest": -0.99, "nearest_neighbours": [{"element": "Al", "count": 2, "mean_charge": 1.98, "in_the_perfect_crystal": 1.84}]}}}, "second_code": {"method": "Our DFT code repeated the stable states in r²SCAN+rVV10 as single points on VASP's structures and spins, with its own PAW files and its own energies of the elements. It then searched each for a lower electronic state, with the spin free and the atoms held. The structures, the band edges, any change in a larger supercell and any hydrogen-like estimate are taken from the first calculation, so those aren't checked.", "levels_above_valence_band": {"(+1/−1)": {"VASP_eV": 0.07, "dft_eV": 0.08, "difference_as_percent_of_the_gap": 0.5}}, "formation_energy_from_the_elements_in_mid_gap": {"VASP_eV": -3.38, "dft_eV": -3.32, "difference_as_percent": 1.7}, "search_by_charge": {"+1": "It found no state more than 0.05 eV lower.", "−1": "It found no state more than 0.05 eV lower."}}}, "HSE06": {"method": {"name": "HSE06 supercell at one k-point, with the atoms relaxed from where r²SCAN+rVV10 left them after a search in PBEsol, and corrected for its size, with r²SCAN+rVV10's changes of energy in a larger supercell of 96 atoms at four k-points", "program": "Our DFT code, after the semilocal runs in VASP 6.6.1, with our own scripts for the search, the relaxations and the size correction", "known_error": "As it's run here, against 9 measured levels of interstitials (all in Si or Ge), this method was 0.13 eV off on average, or 12% of the gap (28% at worst), where guessing mid-gap is 26% off. Any that it didn't find in the gap (2) count as at its edge. That missed our pass mark, since it lacked over a fifth of the levels. It gave no value for 1 more. The tests of the method as it's run here weren't blind: the calculation, and our rules for which values count, were refined after results on those cases had been seen, though nothing was fitted to them."}, "values": {"host_band_gap_eV": 1.09, "stable_charges": [1, -1], "further_charges_may_be_stable": true, "transition_levels": [{"charges": "+1/-1", "above_valence_band_eV": 0.09, "below_conduction_band_eV": 1.0}]}}, "DD-RSH-CAM": {"method": {"name": "DD-RSH-CAM supercell at one k-point, with the atoms relaxed from where r²SCAN+rVV10 left them after a search in PBEsol, and corrected for its size, with r²SCAN+rVV10's changes of energy in a larger supercell of 96 atoms at four k-points", "program": "Our DFT code, after the semilocal runs in VASP 6.6.1, with our own scripts for the search, the relaxations and the size correction", "known_error": "As it's run here, against 9 measured levels of interstitials (all in Si or Ge), this method was 0.23 eV off on average, or 20% of the gap (54% at worst), and mostly too high, where guessing mid-gap is 26% off. Any that it didn't find in the gap (2) count as at its edge. That missed our pass mark, since it lacked over a fifth of the levels. It gave no value for 1 more. The tests of the method as it's run here weren't blind: the calculation, and our rules for which values count, were refined after results on those cases had been seen, though nothing was fitted to them."}, "values": {"host_band_gap_eV": 1.16, "stable_charges": [1, -1], "further_charges_may_be_stable": true, "transition_levels": [{"charges": "+1/-1", "above_valence_band_eV": 0.1, "below_conduction_band_eV": 1.06}]}}}, "agreement": "The functionals r²SCAN+rVV10, HSE06 and DD-RSH-CAM agree that this defect can turn positive (a donor level) or negative (an acceptor level), and that it is stable at a charge of +1 and −1. A level counts here however deep it is, and needn't dope the crystal. Further charges may be stable in each. The one level that can be compared is (+1/−1): r²SCAN+rVV10, HSE06 and DD-RSH-CAM put it 6%, 8% and 9% of the way up their gaps, and differ by 3% of the gap. These results aren't independent: the hybrids start from r²SCAN+rVV10's structures and spins, or from each other's, and try no other charge, and r²SCAN+rVV10 takes HSE06's band edges.", "formation_energy_from_the_elements_in_mid_gap": {"about": "The guest comes from its element at 0 K, and any atom that it replaces returns to its own, so no compound limits their chemical potentials. The Fermi level is in the middle of HSE06's gap, and each method has its own lowest charge there. The elements have r²SCAN's structures and magnetic orders in each method, but for weak moments and moves worth under 0.05 eV, and any change that r²SCAN found in a larger supercell is added in each. Unless it's noted otherwise, the r²SCAN and rev-vdW-DF2 values are VASP's, shifted by our DFT code's difference from it on single points in r²SCAN. The HSE06 value comes from the same code and supercells as its levels, with no dispersion forces. The rev-vdW-DF2 value comes from single points in VASP on r²SCAN's structures and spins, at each charge within 0.5 eV of the lowest in r²SCAN. HSE06's and rev-vdW-DF2's formation energies haven't been checked against measurements.", "r²SCAN+rVV10": {"program": "VASP, shifted towards our DFT code", "charge": -1, "energy_eV": -3.32}, "HSE06": {"program": "our DFT code", "charge": -1, "energy_eV": -3.01, "by_charge_with_fermi_level_at_valence_band_top_eV": {"+1": -2.65, "−1": -2.47}}, "rev-vdW-DF2": {"program": "VASP, shifted towards our DFT code", "charge": -1, "energy_eV": -3.25}, "agreement": {"on_the_sign": "they agree", "spread_eV": 0.31, "spread_as_percent_of_the_mean_size": 10}}, "explaining_quantities": {"about": "These are for the first supercell, and the charges that came out stable, except those whose energy is only an estimate. Each functional relaxes from the last one's structure, and stops once it's predicted to gain under 8 meV more (16 in r²SCAN, after its first step), so distances may be a few hundredths of an Å off its own minimum, or still the last one's. One k-point can split bonds that should be equal, by as much as 6% for a soft centre in a narrow gap, and so a splitting of that size doesn't show a real distortion. A guest's move off its site may be false too. Orbitals are Kohn–Sham ones at the supercell's one k-point, which misses the band edges, and count from that functional's own valence-band top with no correction for the cell's charge, so they aren't transition levels. The nearest atoms needn't all be bonded.", "host_band_edges_on_r²SCAN+rVV10's_structure_with_the_mean_potentials_aligned": {"r²SCAN+rVV10": {"valence_band_top_eV": 0.0, "conduction_band_bottom_eV": 0.73}, "HSE06": {"valence_band_top_eV": -0.23, "conduction_band_bottom_eV": 0.86}}, "host_static_permittivity_in_r²SCAN_principal_values": [13.6, 13.6, 13.6], "r²SCAN+rVV10": {"moments_and_shares": "within VASP's atomic spheres", "by_charge": {"+1": {"no_atom_moved_in_this_functional": true, "nearest_atoms_Å": {"Al": [1.76], "Sb": [2.14, 3.38, 3.38]}, "largest_move_of_a_host_atom_Å": 0.76, "the_cell's_moment_μB": 0, "highest_filled_orbital": {"eV": -0.3, "percent_on_the_guest": 0}, "lowest_empty_orbital": {"eV": 0.8, "percent_on_the_guest": 8}}, "-1": {"no_atom_moved_in_this_functional": true, "nearest_atoms_Å": {"Al": [1.94, 1.96], "Ga": [2.94], "Sb": [2.95]}, "largest_move_of_a_host_atom_Å": 0.5, "the_cell's_moment_μB": 0, "highest_filled_orbital": {"eV": -0.05, "percent_on_the_guest": 0}, "lowest_empty_orbital": {"eV": 1.47, "percent_on_the_guest": 0}}}}, "HSE06": {"moments_and_shares": "Hirshfeld's and Voronoi's, in our DFT code", "by_charge": {"+1": {"nearest_atoms_Å": {"Al": [1.75], "Sb": [2.13, 3.37, 3.39]}, "largest_move_of_a_host_atom_Å": 0.75, "the_cell's_moment_μB": 0, "highest_filled_orbital": {"eV": -0.33, "percent_on_the_guest": 1}, "lowest_empty_orbital": {"eV": 1.18, "percent_on_the_guest": 8}}, "-1": {"nearest_atoms_Å": {"Al": [1.94, 1.96], "Sb": [2.93], "Ga": [2.95]}, "largest_move_of_a_host_atom_Å": 0.49, "the_cell's_moment_μB": 0, "highest_filled_orbital": {"eV": -0.08, "percent_on_the_guest": 0}, "lowest_empty_orbital": {"eV": 1.85, "percent_on_the_guest": 0}}}}, "DD-RSH-CAM": {"moments_and_shares": "Hirshfeld's and Voronoi's, in our DFT code", "by_charge": {"+1": {"nearest_atoms_Å": {"Al": [1.73], "Sb": [2.09, 3.35, 3.4]}, "largest_move_of_a_host_atom_Å": 0.73, "the_cell's_moment_μB": 0, "highest_filled_orbital": {"eV": -0.32, "percent_on_the_guest": 1}, "lowest_empty_orbital": {"eV": 1.22, "percent_on_the_guest": 8}}, "-1": {"nearest_atoms_Å": {"Al": [1.93, 1.96], "Sb": [2.93], "Ga": [2.95]}, "largest_move_of_a_host_atom_Å": 0.5, "the_cell's_moment_μB": 0, "highest_filled_orbital": {"eV": -0.07, "percent_on_the_guest": 0}, "lowest_empty_orbital": {"eV": 1.85, "percent_on_the_guest": 0}}}}}, "structure": {"host": {"relaxed_in": "r²SCAN+rVV10", "relaxed_by": "our DFT code", "cell": {"a": 4.338, "c": 6.129}, "sites": [["Ga", "1a", 0, 0, 0], ["Al", "1c", 0.5, 0.5, 0.5], ["Sb", "2g", 0, 0.5, 0.2487]], "starting_structure": "an ordered model of a disordered alloy, made by putting other elements into a structure from the Materials Project or the Crystallography Open Database and relaxing it with the learned potential PET-OMat"}, "defect_in_r²SCAN+rVV10": {"supercell_vectors_Å": [[-4.338, -8.677, -6.129], [4.338, -8.677, 6.129], [-8.677, 4.338, 6.129]], "the_16_nearest_atoms_from_the_guest_by_charge_Å": {"+1": [["Al", -0.14, -1.4, -1.05], ["Sb", -0.19, 1.8, 1.14], ["Sb", -0.19, -3.29, 0.77], ["Sb", 2.06, -1.09, -2.46], ["Ga", 2.08, 1.28, 2.39], ["Sb", -2.36, -1.03, -2.41], ["Al", -0.19, 3.45, -0.93], ["Ga", -2.46, 1.24, 2.37], ["Al", 4.1, -1.01, -0.76], ["Sb", 4.13, 1.18, 0.74], ["Sb", 1.97, -0.99, 3.77], ["Ga", 2.0, -3.17, 2.25], ["Ga", 1.97, 1.13, -3.9], ["Sb", -2.32, -0.99, 3.78], ["Ga", -2.38, -3.15, 2.25], ["Sb", 2.01, 3.31, -2.38]], "-1": [["Al", 0.03, -1.71, 0.92], ["Al", 0.03, 1.73, 0.92], ["Ga", -2.2, -0.01, -1.95], ["Sb", 0.03, 0.01, 2.95], ["Ga", 2.29, 0.0, -1.97], ["Sb", -2.18, 2.2, -0.49], ["Sb", -2.19, -2.21, -0.47], ["Sb", 2.28, -2.18, -0.44], ["Sb", 2.28, 2.18, -0.45], ["Sb", 0.04, -0.02, -3.43], ["Sb", 0.05, -4.12, 2.49], ["Sb", 0.07, 4.13, 2.48], ["Ga", -2.2, 0.0, 4.31], ["Ga", 2.27, 0.02, 4.31], ["Al", -4.3, 2.17, 1.11], ["Al", -4.3, -2.19, 1.12]]}}}, "notes": {"on all the methods": ["Charges from +1 to −1 were calculated, in a supercell of 48 atoms whose images lie 11.5 Å apart. There, at one mean-value k-point, away from Γ, VASP relaxed 84 defect structures with PBEsol, and then, with r²SCAN+rVV10, the best at each charge that the defect held. A relaxation stops, often at its first step in the second functional, once it is predicted to gain under 4 meV more in the first or 8 meV in the second (16 after its first step), and that gain is counted. One that runs out of steps may have up to 50 meV left. The size correction (after Kumagai and Oba) uses a static permittivity of 13.6. Of the structures in PBEsol, 60 began from random places, at charges of +1, 0 and −1, and 14 of these came to no usable end. An earlier best structure at each such charge was also relaxed further in PBEsol, towards a tolerance of 0.2 meV. Where PBEsol left other forms near the best there, the lowest few were relaxed in r²SCAN+rVV10 too. Last, three in PBEsol began from the best structure of a nearby charge. That stage, with its finds carried to nearby charges, lowered the first supercell's own state by 0.48 eV at +1 and 0.68 eV at 0. Since the first supercell's size can decide between close structures, three more of them, at a charge of +1, were relaxed in r²SCAN+rVV10 in a larger one too. No clearly lower state came of that.", "The level (+1/−1) lies so near the valence-band top that the charge +1 may not be stable.", "Only its likeliest places and some random ones were calculated, so a lower one may have been missed.", "A guest that takes a host atom's site, and leaves that atom between the others, can count as this defect too, but the search often misses such forms. The values aren't compared with those of the two as separate defects, which may cost less.", "Only the nearest neighbours are listed, so longer bonds may be left out.", "Every value leaves out spin–orbit coupling, which in r²SCAN+rVV10 narrows the host's gap by 0.21 eV (28%).", "The host was relaxed with its symmetry kept. On a coarser k-mesh that both codes took, VASP's gap with the supercell's PAW files differs from our DFT code's in HSE06 by +0.032 eV (+2.9%), and in DD-RSH-CAM by +0.132 eV (+11.2%). The conduction-band bottom is set by our DFT code's gap, so depths below it from VASP's cells would change by as much against VASP's own.", "DD-RSH-CAM's share of exact exchange comes from the electronic permittivity in r²SCAN, and wasn't made self-consistent. Fitted to the screening in the random-phase approximation on r²SCAN's bands, its inverse range is 1.15 Å⁻¹.", "The search can still miss a lower structure. In 91 settled defects of a random sample, twelve further random starting structures at each charge that they held lowered the least energy at some Fermi level by over 0.1 eV in 11, in r²SCAN's first supercell. The median of those falls was 0.4 eV (17% of the gap), and the largest 1.9 eV. Counting unstable charges too, 27 of 424 states fell by over 0.1 eV. This record's search had one more round than was tested there, and how often that still misses a structure wasn't measured.", "At a charge of +1, the search's last stage replaced its earlier state, for a gain of under 0.5 eV. That earlier state could still be the lower in a larger supercell or a hybrid.", "To scale any error here, 0.1 eV is 9.1% of this crystal's gap in HSE06. The tests and other runs of ours that the methods' notes cite mostly used earlier builds of the programs."], "on r²SCAN+rVV10": ["Aligned by the mean electrostatic potential, HSE06's valence-band top lies 0.23 eV below r²SCAN+rVV10's, and its conduction-band bottom 0.13 eV above r²SCAN+rVV10's, whose gap is 0.73 eV with the supercell's settings. Unless it is said below, a deep level stays put while those edges move, so its depth changes by that edge's shift.", "With r²SCAN+rVV10, VASP also relaxed the states that are stable or nearly so in a larger supercell, of 96 atoms whose images lie 15.0 Å apart, and corrected them likewise. That changed their energies by +0.13 eV at +1, +0.07 eV at 0 and +0.02 eV at −1. In that cell they and the perfect crystal were last relaxed with four k-points in place of one, which by itself changed their energies by up to 0.06 eV. The results include those changes, while the structures are the first cell's. Any other charge takes the change of the nearest one that was repeated. Counting from the valence-band top, the first cell alone gave (+1/−1) at 0.13 eV.", "The level (+1/−1) takes more than one electron at once, but there the charge 0 lies 0.05 eV higher by a hydrogen-like estimate, so near that a negative U isn't shown.", "At a charge of −1, it has 2 Al at 1.95 Å. At a charge of +1, it has 1 Al at 1.76 Å and 1 Sb at 2.14 Å, and one Sb atom has moved 0.8 Å away from it.", "These energies put the crystal 4 meV per atom above its competing phases of other formulas, which is within the functional's error, so it is taken as level with them, which narrows the chemical potentials' range or fixes them. From its element at 0 K, whatever else that would form, it costs 5.06 eV less.", "F₂ is taken as no richer than at 1000 K and 1 bar, and all else is at 0 K.", "The chemical potentials rest on energies at 0 K in r²SCAN+rVV10, by our DFT code, of the elements, the host and any competing phases, each relaxed within its symmetry and searched for lower magnetic states in small cells. Those phases were picked from lists of known and predicted crystals by earlier calculations and learned potentials' estimates, so one may have been missed. Unmeasured cells that seem to be only the host with a little of the guest weren't counted."], "on HSE06": ["Our DFT code then relaxed the perfect cell and three of the defect's structures in HSE06, on the same lattice but without dispersion forces. The perfect cell's atoms moved by up to 0.01 Å, which gained 0.00 eV, and the defect's structures were given the same moves beforehand. The valence-band top and the gap of 1.09 eV are HSE06's by our DFT code for the crystal's own cell, whose atoms were relaxed likewise, but on a k-mesh and with its symmetry kept. That hardly changed the gap.", "At each structure's end our DFT code searched for a lower electronic state, with the net spin free. The atoms were held in that search, so it can miss a state that is lower only once they have moved. For the states that count it found none more than 0.03 eV lower.", "With r²SCAN+rVV10, VASP also relaxed the states that are stable or nearly so in a larger supercell, of 96 atoms whose images lie 15.0 Å apart, and corrected them likewise. That changed their energies by +0.13 eV at +1, +0.07 eV at 0 and +0.02 eV at −1. In that cell they and the perfect crystal were last relaxed with four k-points in place of one, which by itself changed their energies by up to 0.06 eV. HSE06 wasn't run in that cell, and its energies at those charges are given the same changes. Any other charge takes the change of the nearest one that was repeated.", "As the Fermi level rises through the gap, the defect's charge goes from +1 to −1. (+1/−1) lies 0.09 eV above the valence-band top and 1.00 eV below the conduction-band bottom. It takes more than one electron at once, but there the charge 0 lies 0.07 eV higher by a hydrogen-like estimate, so near that a negative U isn't shown.", "Counting from the valence-band top, the study from r²SCAN+rVV10's energies, in the same gap, has (+1/−1) at 0.08 eV.", "At a charge of −1, it has 2 Al at 1.95 Å. At a charge of +1, it has 1 Al at 1.75 Å and 1 Sb at 2.13 Å, and one Sb atom has moved 0.8 Å away from it.", "The defect's own relaxation in HSE06 gained 0.01 eV at +1, 0.01 eV at 0 and 0.01 eV at −1."], "on DD-RSH-CAM": ["Our DFT code then relaxed the perfect cell and three of the defect's structures in DD-RSH-CAM, on the same lattice but without dispersion forces. The perfect cell's atoms moved by up to 0.02 Å, which gained 0.02 eV, and the defect's structures were given the same moves beforehand. The valence-band top and the gap of 1.16 eV are DD-RSH-CAM's by our DFT code for the crystal's own cell, whose atoms were relaxed likewise, but on a k-mesh and with its symmetry kept. That narrowed the gap by 0.01 eV. DD-RSH-CAM's share of exact exchange falls from 100% at short range to 8% at long range, which is the inverse of the crystal's electronic permittivity, and is half way between at 0.4 Å.", "At each structure's end our DFT code searched for a lower electronic state, with the net spin free. The atoms were held in that search, so it can miss a state that is lower only once they have moved. For the states that count it found none more than 0.03 eV lower.", "With r²SCAN+rVV10, VASP also relaxed the states that are stable or nearly so in a larger supercell, of 96 atoms whose images lie 15.0 Å apart, and corrected them likewise. That changed their energies by +0.13 eV at +1, +0.07 eV at 0 and +0.02 eV at −1. In that cell they and the perfect crystal were last relaxed with four k-points in place of one, which by itself changed their energies by up to 0.06 eV. DD-RSH-CAM wasn't run in that cell, and its energies at those charges are given the same changes. Any other charge takes the change of the nearest one that was repeated.", "As the Fermi level rises through the gap, the defect's charge goes from +1 to −1. (+1/−1) lies 0.10 eV above the valence-band top and 1.06 eV below the conduction-band bottom. It takes more than one electron at once, but there the charge 0 lies 0.08 eV higher by a hydrogen-like estimate, so near that a negative U isn't shown.", "Counting from the valence-band top, the study from r²SCAN+rVV10's energies, in HSE06's gap of 1.1 eV, has (+1/−1) at 0.08 eV. That puts (+1/−1) 1.02 eV below HSE06's conduction-band bottom.", "At a charge of −1, it has 2 Al at 1.94 Å. At a charge of +1, it has 1 Al at 1.73 Å and 1 Sb at 2.09 Å, and one Sb atom has moved 0.7 Å away from it.", "The defect's own relaxation in DD-RSH-CAM gained 0.03 eV at +1, 0.04 eV at 0 and 0.02 eV at −1."]}, "run_times": ["HSE06 single point, with a search for lower states, in our DFT code (48 atoms): 342 s on 8 vCPUs (AMD EPYC).", "HSE06 relaxation, with a search for lower states, in our DFT code, 4 runs (48 to 49 atoms): 204 to 1,966 s each on 8 vCPUs (AMD EPYC, Intel Xeon).", "HSE06 band edges of the host in our DFT code, 2 runs (4 atoms): 16 to 17 s each on 16 vCPUs (Intel Xeon).", "HSE06 relaxation of the host's own cell in our DFT code (4 atoms): 20 s on 8 vCPUs (Intel Xeon).", "DD-RSH-CAM single point, with a search for lower states, in our DFT code (48 atoms): 378 s on 8 vCPUs (AMD EPYC).", "DD-RSH-CAM relaxation, with a search for lower states, in our DFT code, 4 runs (48 to 49 atoms): 272 to 2,190 s each on 8 vCPUs (AMD EPYC, Intel Xeon).", "DD-RSH-CAM band edges of the host in our DFT code, 2 runs (4 atoms): 25 to 26 s each on 16 vCPUs (Intel Xeon).", "DD-RSH-CAM relaxation of the host's own cell in our DFT code (4 atoms): 11 s on 8 vCPUs (AMD EPYC).", "HSE06 single point of a reference in our DFT code (2 atoms): 5 s on 8 vCPUs (AMD EPYC).", "r²SCAN+rVV10 single point, with a search for lower states, in our DFT code, 3 runs (48 to 49 atoms): 56 to 125 s each on 8 vCPUs (AMD EPYC, Intel Xeon).", "r²SCAN+rVV10 single point of a reference in our DFT code (2 atoms): 4 s on 8 vCPUs (AMD EPYC)."]}